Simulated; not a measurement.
{"formula": "CdSiP2", "space_group": "I-42d", "property": "point defect", "of": {"defect": "P on Si's site"}, "method": {"name": "HSE06 supercell at one k-point, with the atoms relaxed from where r²SCAN left them after a search in PBEsol, and corrected for its size, with r²SCAN's changes of energy in a larger supercell of 96 atoms", "program": "VASP 6.6.1, with our DFT code for the band gap and the permittivities, and pydefect 0.10.1 for the correction", "known_error": "This sort of defect wasn't checked systematically, but donors' levels deeper than 0.1 eV were 0.3 eV from measured ones on average, and anion vacancies' 0.5 eV; those tests had no larger supercell and no relaxation in the hybrid."}, "notes": ["Charges from +1 to −3 were calculated, in a supercell of 48 atoms whose images lie 10.4 Å apart. There, at one mean-value k-point, away from Γ, VASP relaxed 18 defect structures with PBEsol, and then, with r²SCAN, the best at each charge that the defect held. A relaxation stops, often at its first step in the second functional, once it is predicted to gain under 4 meV more in the first or 8 meV in the second, and that gain is counted. One that runs out of steps may have up to 50 meV left. The size correction (after Kumagai and Oba) uses a static permittivity of 11.8 to 12.3 by axis.", "Only the nearest neighbours are listed, so longer bonds may be left out.", "The remaining notes are on the crystal's structure and ground state.", "The gap in r²SCAN is typically 20 to 30% too narrow, by our tests."], "values": {"host_band_gap_eV": 2.01, "stable_charges": [1, -1], "further_charges_may_be_stable": true, "transition_levels": [{"charges": "+1/-1", "above_valence_band_eV": 1.85, "below_conduction_band_eV": 0.17}]}, "structure": {"cell": {"a": 5.694, "c": 10.482}, "sites": [["Cd", "4a", 0, 0, 0], ["Si", "4b", 0, 0, 0.5], ["P", "8d", 0.2962, 0.25, 0.125]], "relaxed_in": "r²SCAN", "starting_structure": "a calculated one from the Open Quantum Materials Database"}, "ground_state": {"method": "r²SCAN", "program": "our DFT code", "energy_above_hull_meV_per_atom": 0, "magnetic_order": "none"}, "notes_on_the_results": {"notes": ["VASP then relaxed the perfect cell and five of the defect's structures in HSE06, on the same lattice. The perfect cell's atoms moved by up to 0.01 Å, which gained 0.00 eV, and the defect's structures were given the same moves beforehand. The valence-band top is the perfect cell's highest level, moved by r²SCAN's step from its k-point to the true top, and the gap of 2.0 eV is HSE06's by our DFT code.", "With r²SCAN, VASP also relaxed the states that are stable or nearly so in a larger supercell, of 96 atoms whose images lie 13.2 Å apart, and corrected them likewise. That changed their energies by +0.01 eV at +1, +0.05 eV at 0 and +0.10 eV at −1. HSE06 wasn't run in that cell, and its energies at those charges are given the same changes.", "As the Fermi level rises through the gap, the defect's charge goes from +1 to −1. (+1/−1) lies 1.85 eV above the valence-band top and 0.17 eV below the conduction-band bottom. It takes more than one electron at once, but there the charge 0 lies 0.04 eV higher, so near that a negative U isn't shown.", "Counting from the valence-band top, the study from r²SCAN's energies, in the same gap, has (+1/0) at 1.80 eV; (0/−1) at 1.81 eV.", "At a charge of +1, it has 4 P at 2.21 Å, where Si had 4 P at 2.25 Å. At a charge of −1, it has 3 P at 2.17 to 2.23 Å, where Si had 4 P at 2.25 Å (of which 1 P is now 3.38 Å away), and lies 1.3 Å off the site.", "The defect's own relaxation in HSE06 gained 0.00 eV at +1, 0.03 eV at 0, 0.02 eV at −1, 0.02 eV at −2 and 0.02 eV at −3.", "The following capture's numbers are only for information, and aren't settled, since one of its two states isn't counted as stable. At a charge of −1 the defect can capture a hole from the valence-band top, which frees 1.81 eV. The atoms then move, by 10.3 amu^½ Å in mass-weighted distance, and give 1.24 eV to phonons, so the emission peaks at 0.56 eV. Of that relaxation, 0.04 eV is the correction for the cell's size, mostly for the ions' polarisation beyond it. The motion and its forces are only those within the cell. By the forces that set off that motion, the phonons' mean energy is 15 meV, and so the Huang–Rhys factor is 81. That makes the band 0.32 eV wide at half its height in the cold, and 0.61 eV at 300 K. The two states' parabolas cross 0.06 eV up, which is the classical barrier to capture without light. Any error in HSE06's gap passes into these energies. This capture is at the level (0/−1), 1.81 eV above the valence-band top and 0.21 eV below the conduction-band bottom. That isn't among the levels above, since the state at a charge of 0 misses being stable by 0.04 eV where it comes nearest. In that state, with one unpaired electron and 68% of the atoms' spin on three P, it has 4 P at 2.22 to 2.36 Å, where Si had 4 P at 2.25 Å."]}, "run_times": {"this_property": ["Our DFT code, r²SCAN single point (8 atoms, 75 k-points): 7 s on 4 vCPUs (AMD EPYC).", "Our DFT code, HSE06 single point with band energies (8 atoms, 75 k-points, bands at 3 k-points): 36 s on 16 vCPUs (AMD EPYC).", "Our DFT code, r²SCAN single point with band energies (8 atoms, 5×5×5 k-mesh, bands at 4 k-points): 8 s on 4 vCPUs (AMD EPYC).", "Our DFT code, r²SCAN DFPT Γ-point phonons, permittivity and Born charges with their ground state (8 atoms, 5×5×5 k-mesh, further k-points of its own for the field's response): 20 s on 16 vCPUs (AMD EPYC).", "pydefect, finite-size charge corrections, 26 runs: 2 to 3 s each on 4 vCPUs, summing to 55 s.", "Its runs, timed or not, include those on the perfect crystal, and the semilocal search for the defect's structures."]}}